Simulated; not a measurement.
{"property": "core-level binding energies and their shifts (XPS)", "surface": "hydroxylated monoclinic HfO₂(-111), with 2.3 terminal OH and 2.3 bridging OH per nm²", "species": "H2O (water), adsorbed whole. Its O is bonded to 1 Hf of the surface. It donates 1 hydrogen bond.", "structure_from": "r²SCAN+rVV10 in our DFT code relaxed it, after a search with a learned potential. It's the lowest structure found in which the adsorbate stays whole, and its reactions, which may lead lower, weren't searched for. In that functional it lies at -1.40 eV from the clean slab and the free adsorbate.", "series": ["Core levels after adsorption of the hydrides of C, N, O and F on hydroxylated monoclinic HfO₂(-111), with 2.3 terminal OH and 2.3 bridging OH per nm², changing the element", "Core levels after adsorption of the hydrides of group 16 on hydroxylated monoclinic HfO₂(-111), with 2.3 terminal OH and 2.3 bridging OH per nm², changing the element", "Core levels after adsorption of water and the alcohols, ROH, on hydroxylated monoclinic HfO₂(-111), with 2.3 terminal OH and 2.3 bridging OH per nm², changing the group R", "Core levels after adsorption of OHx on hydroxylated monoclinic HfO₂(-111), with 2.3 terminal OH and 2.3 bridging OH per nm², changing the number of H", "Core levels after adsorption of oxidants on hydroxylated monoclinic HfO₂(-111), with 2.3 terminal OH and 2.3 bridging OH per nm², changing the oxidant", "Core levels after adsorption of H2O on hydroxylated crystalline oxides, changing the oxide", "Core levels after adsorption of H2O on hydroxylated HfO₂, changing its form and face", "Core levels after adsorption of H2O on the metals, nitrides and oxides that meet in selective deposition, changing the surface", "Core levels after adsorption of H2O on monoclinic HfO₂(-111), changing how the surface is ended"], "slab": "The slab was cut from the bulk crystal, with 3 trilayers, of which the lowest is held. Water was split on it, at places that were sought with the learned potential PET-MAD and ranked in r²SCAN+rVV10. Its back has the same ending, which is held too. Here its cell has 14 H, 79 O and 36 Hf in all, on 1.31 nm², which makes 0.76 of the added species per nm². A terminal OH can lean over to bridge two Hf at almost no change of energy, so an adsorbate can move it. On the like face of ZrO₂ every OH is bridging.", "definition": "A binding energy is the energy that takes one electron out of that atom's core shell, with the other electrons relaxed and the nuclei held, as in the main line of an X-ray photoelectron spectrum (XPS). It counts from the clean face's vacuum level, with the substrate's own lines held where they are on the clean face, as spectra are aligned in practice. A measured spectrum counts from the sample's Fermi level, and so lies several eV lower, so it's the distances between the lines here, the substrate's included, that compare with one. A shift is this line less the other, so that a positive one is a higher binding energy. Its initial-state part is the change in the depth of the shell's Kohn–Sham level without a hole, and its final-state part is the rest, which is negative where the hole is better screened. Satellites, multiplets and vibrations are left out.", "method": "Plane-wave PAW DFT in VASP 6.6.1, in r²SCAN, HSE06 and PBEsol, all on that one structure, with a cutoff of 450 eV, real-space projectors, Gaussian smearing of 0.05 eV, the Γ point, and the Coulomb kernel cut off across the vacuum. The PAW files are H, O and Hf_sv_GW. Each energy is the difference of two self-consistent total energies, with and without the hole (ΔSCF). The hole is spherical and has no spin, and the rest of the core is frozen. The runs have no spin. The electron leaves the slab. Our own classical correction turns the thin slab, with a hole in every cell, into a thick solid with one hole. It treats the hole as a charge in a layered dielectric (after Komsa and Pasquarello, Phys. Rev. Lett. 110, 095505, 2013), whose permittivity is the slab's own answer to a field in r²SCAN. With a hole the bands' fillings are held, with few or no empty bands, so VASP's warnings of too few bands and of their order are expected. The energy is minimised until a step gains under 3 meV, or for at most 16 steps (twice, if those still gain over 30), in PBEsol from the ground state's orbitals, and then in each other functional from the last one's. That aims at the state which grows out of the ground state, though where the hole pulls an empty level down, electrons can drift into it. Charges are Bader's, from critic2, and count the hole's own. They're only a rough guide to a shift, since a hole makes its atom's basin swell, and the border between two atoms of one element moves easily. So a species' gain of Bader electrons overstates what the hole draws from the slab, most of all where its atom is bonded to the surface. A bond here is a distance within about 0.4 Å of the sum of two covalent radii.", "scale": "The calculation gives only differences, so each functional is made to match one measured line of each element, which no shift depends on: O 1s at 539.9 eV in H2O gas (as given by Ozaki et al., 2016); Hf 4f7/2 at 14.2 eV from the Fermi level in hafnium (as given by the X-Ray Data Booklet), with HSE06 made to match r²SCAN on HfCl4 gas instead. ", "known_errors": "Our lab check was on OH, water and small molecules on oxides, half of them on TiO₂. r²SCAN missed 14 measured shifts between two lines of one element in one sample by 0.30 eV on average, or 11% of their mean size (HSE06 by 0.31 eV and PBEsol by 0.29 eV), and by 1.1 at most, and had the right sign in 14 of the 14 of 0.2 eV or more. It missed 4 distances between lines of unlike elements by 0.34 eV on average, or 0.16% (HSE06 by 0.26 eV and PBEsol by 0.53 eV), and by 0.5 at most. That met our own marks. It had no case like this one, with such a species on this sort of substrate, so these values' errors may be larger. A transition metal's own line in a compound is less sure: r²SCAN missed 6 measured shifts of Ti, Cr, Fe and Co between gases by 0.45 eV on average, or 18% (HSE06 by 0.30 eV). The scale of Hf is set in a metallic crystal, and carries over to other materials less well. On such scales r²SCAN's binding energies of gases were off from measurements by -0.1 to +0.1 eV for Sn, -1.2 to -0.3 eV for Ti, -1.1 to -0.3 eV for Cr, +0.3 to +0.4 eV for Fe and +0.2 to +0.9 eV for Co (at most 0.3%), and no other element was tested. A distance between such a line and another element's has that error too, and shifts between like compounds should be surer. On the molecules by which we chose the PAW files, r²SCAN's shifts differed on average from those of all-electron PySCF, whose whole core relaxes, by 0.03 eV for O (2%; 8 molecules; 0.05 eV in the final-state part alone) and 0.04 eV for Hf (2%; 3 molecules; 0.25 eV in the final-state part alone). In tests on a few insulators and semiconductors, a line moved by 0.03 eV on average and 0.16 at most with the holes twice as far apart, at the same coverage (21 holes, in PBEsol); by 0.03 eV on average and 0.10 at most with a thicker slab (9 holes, in PBEsol); by 0.01 eV on average and 0.08 at most with a finer k-mesh (15 holes, in PBEsol); by 0.03 eV on average and 0.13 at most with a cutoff of 600 eV and exact projectors (9 holes, in r²SCAN). Between our thin slabs of one compound, the distance of the substrate's own lines from each other varies by up to about 0.4 eV (0.7 in SrTiO₃). No shift of a surface species from a free molecule was checked against measurements, and such a one also has the error of the face's vacuum level. The lines are for this coverage, and include the field of the species in the other cells. In three PBEsol tests outside metals, a quarter of the coverage moved a line by 0.14 to 0.37 eV, or 14 to 27% of the species' change to the vacuum level. A line also depends on its structure: bonds 0.02 Å shorter moved one molecule's Hf 4f by 0.22 eV.", "substrate": {"about": "Its own lines are of a hole on one atom near the clean slab's middle, which is only 5 Å under its outermost atoms, moved by their initial-state shifts to the mean of that element's atoms there.", "binding_energy_eV": {"Hf 4f7/2": {"r²SCAN": 21.33, "HSE06": 21.31, "PBEsol": 20.97}, "O 1s": {"r²SCAN": 535.2, "HSE06": 535.2, "PBEsol": 535.35}}, "standard_deviation_of_those_atoms'_levels_in_r²SCAN_eV": {"Hf": 0.05, "O": 0.21}, "electronic_permittivity_in_the_slab's_middle_in_r²SCAN": 4.5, "change_of_the_vacuum_level_from_the_clean_face's_in_r²SCAN_eV": -0.17}, "lines": [{"line": "O 1s", "atom": "O1", "which_is": "O in H2O, bonded to 2 H, and to Hf of the surface", "atoms_like_it_with_itself": 1, "bond_lengths_ang": {"H": [0.97, 1.01], "surface Hf": [2.29]}, "hydrogen_bonds": ["donated to O, 1.65 Å from the H"], "height_over_the_clean_face's_outermost_heavy_atom_ang": 0.4, "binding_energy_eV": {"r²SCAN": 538.45, "HSE06": 538.47, "PBEsol": 538.35}, "shifts": [{"from": "the substrate's own line", "eV": {"r²SCAN": 3.25, "HSE06": 3.27, "PBEsol": 3.0}, "initial-state_part_in_r²SCAN_eV": 1.32, "final-state_part_in_r²SCAN_eV": 1.93}, {"from": "free H2O's O bonded to 2 H", "eV": {"r²SCAN": -1.45, "HSE06": -1.43, "PBEsol": -1.55}, "initial-state_part_in_r²SCAN_eV": 0.95, "final-state_part_in_r²SCAN_eV": -2.4}], "in_r²SCAN": {"bader_charge_without_and_with_the_hole_e": [-1.32, -0.89], "species'_gain_of_bader_electrons_with_the_hole": 0.21, "correction_for_the_hole's_images_already_included_eV": 2.5}}, {"line": "Hf 4f7/2", "atom": "Hf2", "which_is": "surface Hf bonded to 6 O, and to O of the species", "atoms_like_it_with_itself": 1, "bond_lengths_ang": {"O": [2.05, 2.13, 2.13, 2.14, 2.17, 2.24], "species O": [2.29]}, "height_over_the_clean_face's_outermost_heavy_atom_ang": -1.8, "binding_energy_eV": {"r²SCAN": 21.48, "HSE06": 21.47, "PBEsol": 21.12}, "shifts": [{"from": "the substrate's own line", "eV": {"r²SCAN": 0.15, "HSE06": 0.17, "PBEsol": 0.15}, "initial-state_part_in_r²SCAN_eV": 0.04, "final-state_part_in_r²SCAN_eV": 0.11}], "in_r²SCAN": {"bader_charge_without_and_with_the_hole_e": [2.67, 2.81], "correction_for_the_hole's_images_already_included_eV": 2.23}}], "agreement_of_the_functionals": {"shifts_whose_sign_they_agree_on": 3, "shifts_whose_sign_they_disagree_on": 0, "their_mean_span": "0.13 eV, or 8% of the shifts' mean size"}, "clean_face's_top_atoms'_binding_energies_in_r²SCAN_eV": ["O bonded to H and Hf, 0.0 Å deep: 535.96", "Hf bonded to 7 O, 1.9 Å deep: 21.28", "Hf bonded to 7 O, 2.2 Å deep: 21.59", "O bonded to H and 2 Hf, 0.6 Å deep: 536.22", "O bonded to 3 Hf, 1.3 Å deep: 534.75", "O bonded to 3 Hf, 1.2 Å deep: 535.15", "Hf bonded to 6 O, 1.9 Å deep: 21.52", "O bonded to 4 Hf, 2.8 Å deep: 535.51", "O bonded to 3 Hf, 2.0 Å deep: 534.75", "O bonded to 3 Hf, 1.7 Å deep: 535.11", "O bonded to 3 Hf, 3.2 Å deep: 535.19"], "structure": {"about": "In Å, with z along the outward normal. The atoms with lines are numbered, and the rest of the species and the slab's nearest atoms follow.", "cell_ang": [[11.87, 0.0, 0.0], [-4.945, 11.033, 0.0], [0.0, 0.0, 22.0]], "atoms": ["O1 0.00 0.00 0.00", "Hf2 -0.66 0.00 -2.19", "H 0.80 -0.61 0.05", "H 0.36 0.89 0.12", "O 2.11 -1.55 -0.32", "O -0.59 -0.24 -4.23", "O 1.39 0.59 -2.26", "O -1.89 -1.60 -1.54", "O 0.47 -1.82 -2.32", "O -1.07 2.07 -1.69", "O -2.70 0.45 -2.98", "H 2.89 -1.55 0.24", "O 1.54 3.15 -0.99", "H 1.39 -3.45 -0.56", "Hf 2.46 -1.25 -2.35", "H -2.64 1.72 0.18", "Hf -3.67 -1.54 -2.59", "Hf -2.35 0.58 -5.09", "Hf -0.80 -3.42 -2.07", "Hf -3.14 2.40 -2.29", "H 2.06 3.89 -0.59"]}, "run_times": ["the ground state of a slab in VASP, in PBEsol and then r²SCAN and then HSE06, with its answer to a field (129 atoms): 3,201 s on 16 vCPUs (AMD EPYC).", "a core hole of a slab in VASP, in PBEsol and then r²SCAN and then HSE06, 2 runs (129 atoms): 1,725 to 1,753 s each on 16 vCPUs (AMD EPYC, Intel Xeon)."]}